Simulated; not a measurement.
{"formula": "NaNiF4", "space_group": "P2_1/c", "property": "magnetic ground state among collinear orders", "method": {"name": "r²SCAN+U (U = 2.4 eV on Ni)", "program": "dft", "known_error": "On oxides and halides with a U in our tests, it told rightly whether a magnet has a net moment or is an antiferromagnet in 158 of 184, missed measured ordered moments by 0.3 μB on average, and gave an order to 10 of 11 that really have none. Its competing phases and elements may have used any of our builds. Put on one zero, their energies agreed within 0.13 meV per atom in nine of ten, but about one magnetic run in fifty ended in another state."}, "notes": ["The moments are spins alone, and a site's is that within a sphere whose radius is about 0.4 of its atom's shortest bond.", "A label such as F1 counts that element's sites, in the structure's order.", "In our tests on five chlorides and bromides, the gap in r²SCAN with a U was up to 1.5 eV too narrow. We have tested no fluoride, whose gap may be several eV too narrow."], "caution": "Some of these results are doubtful; see the notes after them.", "values": {"magnetic_order": "ferromagnetic", "kind_of_order_is_decided_in_this_method": false, "net_moment_μB_per_formula_unit": 1.0, "magnetisation_T": 0.16, "site_moments_μB": {"Ni": 0.97, "F1": -0.04}, "list_of_orders": [{"order": "spins opposed in none of the Ni–Ni pairs at 3.65 Å, none at 5.49 Å and all at 5.65 Å", "energy_meV_per_magnetic_atom": 0.0}, {"order": "parallel spins", "energy_meV_per_magnetic_atom": 0}, {"order": "spins opposed in 1/4 of the Ni–Ni pairs at 3.65 Å, half at 5.49 Å and all at 5.65 Å", "energy_meV_per_magnetic_atom": 6.1}, {"order": "spins opposed in half of the Ni–Ni pairs at 3.65 Å, all at 5.49 Å and all at 5.65 Å", "energy_meV_per_magnetic_atom": 9.8}, {"order": "spins opposed in all of the Ni–Ni pairs at 3.65 Å, none at 5.49 Å and none at 5.65 Å", "energy_meV_per_magnetic_atom": 17.9}]}, "structure": {"cell": {"a": 5.648, "b": 4.817, "c": 5.487, "beta": 106.75}, "sites": [["Na", "2a", 0, 0, 0], ["Ni", "2d", 0.5, 0, 0.5], ["F", "4e", 0.1934, 0.136, 0.4011], ["F", "4e", 0.3895, 0.7218, 0.6681]], "relaxed_in": "r²SCAN+U (U = 2.4 eV on Ni)", "starting_structure": "a calculated one, made by putting other elements into a structure from the Materials Project or the Crystallography Open Database and relaxing it with the learned potential PET-OMat"}, "ground_state": {"method": "r²SCAN+U", "program": "dft", "energy_above_hull_meV_per_atom": 14}, "notes_on_the_results": {"notes": ["By their coarse meshes of k-points, the list's energies can be several meV off.", "The magnetic order is undecided, since the lowest states are too close to rank with confidence. One of them has opposed spins and no net moment, and the values are for another. The pairs that F bridges at over 140° are Ni–F–Ni at 3.65 Å (140°).", "This is the lowest state found from 12 collinear starts. The list's distances and energies, per Ni, are from rougher runs with fewer k-points, on the structure relaxed from parallel spins. With the full k-points, and relaxed only where that promised a gain, the best other state lies within 0.1 meV per Ni of it. The list leaves out further states, from +9.8 up.", "The electrons with a U may settle in several states, and this is the lowest that a search found in this cell. A run that starts from free atoms' orbitals, with high parallel spins, ends instead in another insulating state with moments of 2.2 μB. That lies 65 meV per atom above the lowest state that a search of the orbitals finds, with both on a starting guess that a learned potential had relaxed and DFT hadn't."]}}